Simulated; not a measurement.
{"formula": "Co3O3(PO4)", "space_group": "R3m", "property": "band gap and magnetic moments under pressure", "method": {"name": "r²SCAN+U (U = 2.3 eV on Co), from cells of slightly less and more volume with the shape and atoms relaxed, at 0 K", "program": "dft", "known_error": "In our tests of r²SCAN on nine mostly stiff crystals without moments, the gap's dE/d ln V was on average 1.0 eV from the measured one and its dE/dP 7 meV per GPa, though a soft crystal's error per GPa can be many times that, and those tests say nothing of a magnet's slopes."}, "notes": ["The remaining notes are on the crystal's structure and ground state.", "In our tests on oxides, the gap in r²SCAN with a U missed measured ones by 0.5 eV on average, and was about as often too wide as too narrow.", "r²SCAN+U can choose the wrong magnetic order, or give one to a crystal that really has none."], "caution": "Some of these results are doubtful; see the notes after them.", "values": {"gap_slope_with_pressure_meV_per_GPa": 18.6, "gap_slope_with_log_volume_eV": -2.86, "least_direct_gap_slope_with_log_volume_eV": null, "log_moment_slope_with_log_volume": 0.14, "hydrostatic_bulk_modulus_GPa": 154}, "structure": {"cell": {"a": 7.869, "c": 6.85}, "sites": [["Co", "9b", 0.1313, 0.8687, 0], ["P", "3a", 0, 0, 0.6018], ["O", "3a", 0, 0, 0.8346], ["O", "9b", 0.2097, 0.7903, 0.7883], ["O", "9b", 0.2258, 0.7742, 0.211]], "relaxed_in": "r²SCAN+U (U = 2.3 eV on Co)", "starting_structure": "a calculated one from the Open Quantum Materials Database"}, "ground_state": {"method": "r²SCAN+U", "program": "dft", "energy_above_hull_meV_per_atom": 69, "band_gap_eV": 1.58, "magnetic_order": "antiferromagnetic", "kind_of_order_is_decided_in_this_method": false}, "notes_on_the_results": {"notes": ["With 2% less and more volume (steps of 0.02 in ln V), and the shape and atoms relaxed, in the same magnetic order, the pressure changes by +3.18 and −2.96 GPa, which is a bulk modulus of 154 GPa. Each 1% of volume changes a by 0.46% and c by 0.08%.", "The r²SCAN+U gap changes by +56 meV when squeezed and by −58 meV when stretched, so dE/d ln V is −2.86 eV and dE/dP is 18.6 meV per GPa.", "The least direct gap changes by +30 meV when squeezed and by −58 meV when stretched. Those make no single slope. The squeezed side alone gives a dE/d ln V of −1.49 eV and the stretched side −2.89, and neither counts as a result.", "The integral of the spin density's size, which is 0.93 μB per atom, changes by −0.29% when squeezed and by +0.28% when stretched, so d ln m/d ln V is 0.14."]}, "run_times": {"this_property": ["r²SCAN+U relaxation in a fixed cell, 7 runs (22 atoms, 175 k-points, spin-polarised): from 15 s (1 step) to 49 s (5 steps) on 16 vCPUs, summing to 3.2 min.", "r²SCAN+U single point with band energies, 3 runs (22 atoms, 175 k-points, bands at 25 k-points, spin-polarised): 20 to 29 s each on 16 vCPUs, summing to 72 s.", "Together these used 70 vCPU-minutes."]}}